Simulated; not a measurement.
{"formula": "LiTlPuCl5", "space_group": "C2/c", "property": "relaxed structure and formation energy", "method": {"name": "r²SCAN+rVV10", "program": "dft", "known_error": "On compounds of Pa to Cm in our tests, with or without rVV10, it missed over 50 measured formation enthalpies by 0.07 to 0.08 eV per atom and 147 volumes by 2.2% on average."}, "notes": ["A learned potential took the relaxation's first steps, and DFT finished it. No distortion of lower symmetry was looked for, except any that an order of spins or orbitals brings, so the crystal may be unstable against one.", "The values with spin–orbit coupling rest on a further run, with no atom moved and the spins started along c. All the others leave it out. With Pa to Cm we haven't tested the coupling's effect on the formation energy against measurement, and it can differ much between functionals and between programs.", "The hull is built from a list of measured and predicted phases of these elements, in the same method. Most of those were relaxed by a learned potential and then loosely by DFT, which in a few left the potential's cell as it was.", "In our tests the cohesive energies of Th to Cm missed by up to 1 eV per atom.", "Without spin–orbit coupling, which lowers free atoms of Tl, Pb, Bi and Po, the cohesive energy is too high.", "The density takes Pu's mass number as 244.", "A label such as Cl1 counts that element's sites, in the structure's order.", "The formation energy is relative to bcc Li, hcp Tl, distorted δ-Pu (not its usual form, antiferromagnetic in r²SCAN+rVV10, unlike the real metal) and Cl₂ molecules.", "Our list of phases has no other structure of this formula, so none was compared.", "A partly filled 5f shell has several states in r²SCAN, and a calculation can end in one that is up to 0.1 eV per atom above the lowest, with another gap and another ranking of the magnetic orders.", "The moments on plutonium are the spins alone, without the orbital moment, which opposes the spin and is usually as large or larger. The real moments on plutonium, and their order, may be quite different, or they may vanish. With five 5f electrons plutonium's real moment is about 1 μB at most, and with six it is zero, so a larger spin here doesn't mean a larger real moment.", "Plutonium has no stable isotope, so this crystal is radioactive.", "With spin–orbit coupling a gap in r²SCAN+rVV10 is usually too narrow, so it needn't be nearer the real one than the gap without.", "r²SCAN+rVV10 can choose the wrong magnetic order, or give one to a crystal that really has none."], "caution": "Some of these results are doubtful; see the notes after them.", "values": {"formation_energy_eV_per_atom": -2.036, "energy_above_hull_meV_per_atom": 76, "cohesive_energy_eV_per_atom": 3.82, "band_gap_eV": 1.06, "gap_is_direct": true, "least_direct_gap_eV": 1.06, "density_g_per_cm3": 4.48, "volume_Å3_per_atom": 29.28, "magnetic_order": "ferromagnetic", "kind_of_order_is_decided_in_this_method": false, "net_moment_μB_per_formula_unit": 5.0, "formation_energy_with_spin_orbit_eV_per_atom": -1.999, "band_gap_with_spin_orbit_eV": 0.94, "dimensions_of_bonding": 3, "is_polar": false, "nearest_neighbours_Å": {"Li–Cl": 2.34, "Pu–Cl": 2.71, "Tl–Cl": 3.13}, "neighbours": {"Li": "4 Cl (2 at 2.34 and 2 at 2.41 Å) [LiCl₄ tetrahedron, angles 101 to 118°]", "Tl": "5 Cl (2 at 3.13, 1 at 3.16 and 2 at 3.19 Å)", "Pu": "6 Cl (2 at 2.71 and 4 at 2.72 Å) [PuCl₆ octahedron, angles 83 to 97°]", "Cl1": "2 Pu at 2.72 Å (127° apart) and 1 Tl at 3.16 Å", "Cl2": "1 Li at 2.34 Å, 1 Pu at 2.71 Å and 1 Tl at 3.13 Å", "Cl3": "1 Li at 2.41 Å, 1 Pu at 2.72 Å and 1 Tl at 3.19 Å"}, "shortest_distances_of_other_pairs_Å": {"Li–Tl": 3.87}, "lowest_mixture_of_other_formulas": [{"formula": "Tl2PuCl5", "space_group": "Pnma", "share_of_atoms": 0.5, "formation_energy_eV_per_atom": -1.904, "structure_is_from": "Alexandria"}, {"formula": "LiCl", "space_group": "Fm-3m", "share_of_atoms": 0.25, "formation_energy_eV_per_atom": -2.126, "structure_is_from": "the Materials Project"}, {"formula": "PuCl3", "space_group": "P6_3/m", "share_of_atoms": 0.25, "formation_energy_eV_per_atom": -2.514, "structure_is_from": "the Materials Project"}], "energy_above_that_mixture_meV_per_atom": 76}, "structure": {"cell": {"a": 8.543, "b": 12.005, "c": 9.749, "beta": 110.43}, "sites": [["Li", "4e", 0, 0.3134, 0.25], ["Tl", "4e", 0, 0.6355, 0.25], ["Pu", "4a", 0, 0, 0], ["Cl", "4e", 0, 0.8989, 0.25], ["Cl", "8f", 0.1212, 0.1996, 0.1193], ["Cl", "8f", 0.1824, 0.4272, 0.444]], "relaxed_in": "r²SCAN+rVV10", "before_relaxation": {"source": "a calculated one from the Alexandria database", "space_group": "C2/c", "cell": {"a": 8.969, "b": 12.215, "c": 10.17, "beta": 113.69}, "sites": [["Li", "4e", 0, 0.3089, 0.25], ["Tl", "4e", 0, 0.6464, 0.25], ["Pu", "4a", 0, 0, 0], ["Cl", "4e", 0, 0.9176, 0.25], ["Cl", "8f", 0.1108, 0.1998, 0.1152], ["Cl", "8f", 0.1876, 0.4334, 0.4244]]}}, "notes_on_the_results": {"notes": ["Through its 4 Cl, Li shares an edge with 1 Tl, and corners with 2 Tl and 4 Pu. Through its 5 Cl, Tl shares edges with 1 Li and 2 Pu, and corners with 2 Li and 2 Pu. Through its 6 Cl, Pu shares edges with 2 Tl, and corners with 4 Li, 2 Tl and 2 Pu (Pu–Cl–Pu 127°).", "The magnetic order is undecided, since the lowest states are too close to rank with confidence.", "The band gap is direct, at the zone-boundary point k = (0, 1, 0). Both edges of the gap belong to the majority spin. The valence bands are as high at Γ, to within 0.01 eV. r²SCAN puts the filled 5f levels of plutonium too high and the empty ones too low, so the real gap may be much wider than r²SCAN's, as it was by 1.5 to 2 eV in our tests of three dioxides. Here k is in the reciprocal axes of the conventional cell."]}, "run_times": {"relaxation_and_ground_state": ["The learned potential PET-OMat, first guess at the structure, which DFT may not use (16 atoms): 10 s on 4 vCPUs (Intel Xeon).", "r²SCAN+rVV10 single point, 7 runs (spin-polarised): from 25 s (16 atoms, 16 k-points, light settings) to 49 s (16 atoms, 3×3×3 k-mesh) on 16 vCPUs, summing to 4.3 min.", "r²SCAN+rVV10 single point, 4 runs (16 atoms, spin-polarised, light settings): from 71 s (16 k-points) to 79 s (18 k-points) on 4 vCPUs (Intel Xeon), summing to 5.1 min.", "r²SCAN+rVV10 relaxation, 6 runs (spin-polarised): from 2.1 min (16 atoms, 96 k-points, 2 steps) to 12 min (32 atoms, 48 k-points, 2 steps) on 16 vCPUs, summing to 40 min.", "r²SCAN+rVV10 single point with band energies, 3 runs (16 atoms, spin-polarised): from 22 s (16 k-points, bands at 13 k-points) to 2.9 min (96 k-points, bands at 55 k-points) on 16 vCPUs, summing to 3.9 min.", "r²SCAN+rVV10+SOC single point with band energies, 2 runs (16 atoms, 16 k-points): 5.4 min (bands at 13 k-points) and 20 min (with a search for the band edges over many further k-points) on 16 vCPUs (Intel Xeon).", "Together these used 20 vCPU-hours."]}}